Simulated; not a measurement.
{"step": "SiClCH2CHCH2* → CH2CHCH2* + SiCl*", "face": "PtSi(011)", "about": "Part of a network of reactions for the thermal atomic layer deposition of PtSi on itself. The slab was cut from the crystal at rev-vdW-DF2's lattice (a = 5.657, b = 3.626, c = 5.967 Å), and is 8.2 Å thick, with its lowest 50% of atoms held and Si outermost. In rev-vdW-DF2 it had the lowest surface energy of 37 endings of 9 low-index faces that aren't polar, each in its smallest cell, at chemical potentials midway between those of the film's equilibria with its two neighbouring solids. In rev-vdW-DF2's tests of this slab with Cl, CO and an adatom, a finer k-mesh than the energies' moved an energy of adsorption by up to 0.02 eV (1.4%), and more held layers by 0.11 eV (9.7%), where the percentages are of those energies' mean size.", "method": "Plane-wave PAW DFT in our DFT code. rev-vdW-DF2 made the structures and vibrations, from starts that learned potentials proposed, and r²SCAN+rVV10, optB88-vdW and RPBE are single points on those structures. optB88-vdW is close kin to rev-vdW-DF2, so their agreement shows little, and RPBE has no dispersion, so it binds large fragments too weakly. A star marks what is adsorbed. Each fragment is alone in its cell on a clean face, where a film that grows is crowded and rough. Energies are electronic, with no zero-point energy unless they say so. The slab is Pt48Si48, with its lowest 48 atoms held, in a cell of 1.58 nm² by 25 Å, with a dipole correction. Its k-mesh is 2×2 shifted for structures and 2×2 shifted for energies, which are extrapolated from a Gaussian smearing of 0.2 eV. Each energy had a search for lower electronic states. rev-vdW-DF2's also tested for a magnet, and the other methods have spin only where it found one. Wavenumbers are with the slab held still, so by the reduced mass the stretch of a bond to one of its atoms is too low, by up to about half where that atom is much the lighter. Reactants and products are each at their lowest found, and apart, from runs that aren't among those timed here. Atoms count as bonded within 1.22 times the sum of their covalent radii plus 0.1 Å, and hollows of different stacking aren't told apart.", "search": "The learned potential PET-MAD began 18 scans and 40 guesses with the bonds half made, and refined the lowest, which it also tried at 24 other places. Another learned potential climbed from 32 copies of the lowest tops. A second search began from a low pose of SiClCH2CHCH2* that DFT had relaxed, and DFT also tried pulling that apart. DFT tried 3 of the lowest paths, and a lower one may exist. Moves between sites and conformers are taken to be faster than the step. One calculator jumped between all these structures, which is the likely cause of any warning on its trajectory's energy.", "known_errors": ["Against 15 barriers of small molecules on Ru, Rh, Ir and NiAl, derived from measurements (three are those of functionals that match molecular beams, one of them RPBE), the mean absolute error was 0.41 eV (46% of the mean size) in rev-vdW-DF2, 0.50 (55%) in r²SCAN+rVV10, 0.35 (39%) in optB88-vdW and 0.16 (18%) in RPBE. On average rev-vdW-DF2 put the 7 from the gas 0.56 eV (77%) too low, the 5 splittings on the surface 0.29 eV (31%) too low and the 3 recombinations 0.28 eV (22%) too high. In rev-vdW-DF2, 29 differences between them of over 0.2 eV (0.87 on average) were 58% off, and 86% had the right sign. So rev-vdW-DF2 missed our pass mark (0.2 eV and 25%, with differences under 50% off and 85% right in sign). RPBE met it. Trends between faces are barely tested. No measured case had a halogen, a precursor or a large ligand, or was on Mo or a silicide.", "A random 162 steps were searched again on PET-MAD alone, about three times as hard and from another seed. In rev-vdW-DF2 its top was over 0.1 eV lower (about 14% of a typical barrier) in 24, and that much higher in 11. Only 10 of the lower ones were converged saddles that lead to the products, and those were at most 0.5 eV lower.", "As a test of the program alone, VASP made r²SCAN+rVV10 single points on the same structures for 1099 steps of smaller fragments without spin. Its barriers differed from our DFT code's by a mean 0.004 eV (0.6% of their mean size), and by at most 0.03."], "outcome": "The top is a saddle that was converged on DFT's forces, with a negative curvature along its mode. DFT relaxations from its two sides gave the structures before and after it. Those could stop at 0.05 eV/Å, so either may be a shelf and no true minimum.", "top_above_the_reactants_eV": {"rev-vdW-DF2": 0.63, "r²SCAN+rVV10": 0.8, "optB88-vdW": 0.59, "RPBE": 0.58, "range": "0.22 eV, 34% of their mean size (0.21 eV without RPBE)"}, "reaction_energy_eV": {"rev-vdW-DF2": 0.27, "r²SCAN+rVV10": 0.3, "optB88-vdW": 0.34, "RPBE": 0.27, "range": "0.07 eV, 24% of their mean size (0.07 eV without RPBE)", "signs": "agree"}, "rates": {"about": "By transition-state theory, at kT/h over the highest in free energy of the top and the two sides, with no tunnelling, diffusion or count of equivalent paths. Where two fragments meet, a constant is per site, and is to be multiplied by both coverages. The adsorbate's atoms vibrate harmonically on a rigid slab, with imaginary modes and those under 50 cm⁻¹ raised to that, which understates the entropy of what is loosely bound.", "°C": [200, 300, 400], "forward": {"rev-vdW-DF2_zero_point_change_to_the_top_eV": -0.03, "rev-vdW-DF2_prefactor_over_the_top_at_300_°C_per_s": "6.0e+13", "log10_rate_constant_per_s": {"rev-vdW-DF2": [7.3, 8.5, 9.4], "r²SCAN+rVV10": [5.5, 7.1, 8.1], "optB88-vdW": [7.7, 8.8, 9.6], "RPBE": [7.8, 9.0, 9.7], "range": [2.3, 1.9, 1.6], "range_without_RPBE": [2.2, 1.7, 1.5]}}, "backward": {"rev-vdW-DF2_zero_point_change_to_the_top_eV": 0.0, "rev-vdW-DF2_prefactor_over_the_top_at_300_°C_per_s": "1.9e+13", "log10_rate_constant_per_s": {"rev-vdW-DF2": [9.4, 10.1, 10.6], "r²SCAN+rVV10": [7.9, 8.9, 9.6], "optB88-vdW": [10.6, 11.1, 11.5], "RPBE": [9.9, 10.6, 11.0], "range": [2.7, 2.2, 1.9], "range_without_RPBE": [2.7, 2.2, 1.9]}}}, "in_rev-vdW-DF2": {"apart": {"SiClCH2CHCH2*": "C to 1 Si (×2); Si to 1 Pt and 1 Si", "CH2CHCH2*": "C to 1 Si (×2); C to 1 Pt", "SiCl*": "Si to 2 Pt and 1 Si"}, "along_the_path": {"before": {"eV_against_the_top_on_the_structures_mesh": -0.06, "parting_C6–Si9_Å": 2.09, "bonded": "C to 1 Si; Si to 2 Pt and 1 Si"}, "top": {"eV_against_the_top_on_the_structures_mesh": 0.0, "parting_C6–Si9_Å": 2.69, "bonded": "C to 1 Si; Si to 2 Pt and 1 Si"}, "after": {"eV_against_the_top_on_the_structures_mesh": -0.03, "parting_C6–Si9_Å": 3.6, "bonded": "C to 1 Si; Si to 2 Pt and 1 Si"}}, "at_the_top": {"bonds_to_the_slab_Å": {"C1–Si(s)": [1.95], "Si9–Pt(s)": [2.42, 2.59], "Si9–Si(s)": [2.44]}, "own_bonds_Å": {"C1–C4": 1.48, "C4–C6": 1.36, "Si9–Cl10": 2.11}, "bader_charge_e": -0.12, "bader_charges_e": {"C1": -0.59, "C4": -0.01, "C6": -0.12, "Si9": 1.11, "Cl10": -0.74}, "work_function_eV": {"clean": 5.07, "with_it": 4.73}, "d_band_centre_of_the_bonded_atoms_when_clean_eV": -3.4, "largest_move_of_a_slab_atom_Å": 0.2, "wavenumbers_cm-1": "61i 58 75 107 132 137 142 198 255 300 411 452 481 724 729 887 930 983 1007 1077 1177 1284 1379 1409 1560 2947 3007 3033 3043 3128", "structure_Å": "C1 0.00 0.00 1.91; H2 1.05 -0.02 2.23; H3 -0.42 -1.01 2.02; C4 -0.79 1.01 2.64; H5 -0.23 1.84 3.10; C6 -2.14 1.03 2.72; H7 -2.75 0.23 2.28; H8 -2.65 1.74 3.38; Si9 -2.42 3.02 0.93; Cl10 -1.99 4.40 2.46; Si(s) 0.01 0.24 -0.02; Pt(s) -2.79 4.41 -1.22; Pt(s) -0.81 2.41 -0.77; Si(s) -4.70 3.13 0.04"}}, "run_times": ["a search for a fragment's poses with the learned potential PET-MAD (106 atoms): 808 s on 16 vCPUs (Intel Xeon).", "a search for a step's saddles with the learned potential PET-MAD, 2 runs (106 atoms): 713 to 745 s each on 16 vCPUs (AMD EPYC).", "rev-vdW-DF2 search for a saddle and its ends in our DFT code, with the learned potential PET-MAD choosing the steps, 4 runs (106 atoms): 476 to 8,545 s each on 16 vCPUs (AMD EPYC, Intel Xeon).", "rev-vdW-DF2 relaxation of a slab in our DFT code (96 atoms): 43 s on 16 vCPUs (AMD EPYC).", "rev-vdW-DF2 single point on a slab in our DFT code, with a search for lower electronic states, 3 runs (96 to 106 atoms): 25 to 396 s each on 16 vCPUs (AMD EPYC, Intel Xeon).", "r²SCAN+rVV10 single point on a slab in our DFT code, with a search for lower electronic states, 2 runs (96 to 106 atoms): 137 to 156 s each on 16 vCPUs (AMD EPYC).", "optB88-vdW single point on a slab in our DFT code, with a search for lower electronic states, 2 runs (96 to 106 atoms): 42 to 60 s each on 16 vCPUs (AMD EPYC).", "RPBE single point on a slab in our DFT code, with a search for lower electronic states, 2 runs (96 to 106 atoms): 25 to 269 s each on 16 vCPUs (AMD EPYC, Intel Xeon).", "searches for saddles and their ends with a learned potential, and not DFT (106 atoms): 26 s on one shared H100.", "rev-vdW-DF2 force constants of an adsorbate by finite differences in our DFT code, 2 runs (106 atoms): 664 to 815 s each on 16 vCPUs (AMD EPYC)."]}